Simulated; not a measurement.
{"series": "Core levels of the products of the adsorption of AcOH on α-cristobalite SiO₂(101)", "what_changes": "how the surface is ended", "about": "These values are gathered from the members' own records, and the series may have further members that aren't given here. A pair of members is compared in the methods that have both. The methods disagree on it if two put it in opposite orders, each by more than any stated margin, and it's otherwise too close to tell if one is within that margin. Signs are counted likewise. A percentage is null where the mean size is within the margin. Agreement between methods doesn't show that they're right.", "quantities": [{"quantity": "O 1s binding energy from the clean face's vacuum level, in eV", "methods_and_checks": ["Plane-wave PAW DFT in VASP 6.6.1, as the difference of total energies with and without a core hole, corrected on a surface for the hole's periodic images. Each functional takes the same structure, which r²SCAN+rVV10 in our DFT code relaxed, mostly from a learned potential's proposal. Each element's binding energies are tied to one measured line, so the functionals' agreement on their size shows little, and it's their changes between members that test them. The runs have a frozen core, and on our test molecules r²SCAN's 2p shifts of Al, Si, P and S were on average 6 to 7% larger than all-electron PySCF's, by up to 0.6 eV, and some metals' were off by as large a share or more. A small shift whose initial- and final-state parts nearly cancel can be off by a larger one. A member with unlike atoms of an element gives the sort that its note names. Unless the quantity names an element, that atom can be of another element from one member to the next, as the one that binds comes first. Outside metals each face has its own zero, its vacuum level, so a change of binding energy between faces includes that of their potentials, and spectra wouldn't show it as it stands. Members can differ in their site and coverage, and their own records have the known errors."], "members": [{"member": "α-cristobalite SiO₂(101) with 4.9 Si–H per nm²", "note": "1s of O in C2H5O2, bonded to C, and to Si of the surface; its sort is unchecked against measurements", "r²SCAN": 537.59, "HSE06": 537.56, "PBEsol": 537.62}, {"member": "α-cristobalite SiO₂(101) with 2.4 OSiMe₃ and 2.4 OH per nm²", "note": "1s of O in C2H4O2, bonded to C, and to Si of the surface; its sort is unchecked against measurements", "r²SCAN": 536.88, "HSE06": 536.85, "PBEsol": 536.94}], "agreement": {"margin": 0.1, "all methods": {"on_each_member's_sign": {"agree": 2, "disagree": 0}, "on_each_pair's_order": {"agree": 1, "disagree": 0}}, "HSE06 against r²SCAN": {"on_each_member's_sign": {"agree": 2, "disagree": 0}, "on_each_pair's_order": {"agree": 1, "disagree": 0}, "mean_difference": -0.03, "mean_absolute_difference_as_percent_of_the_mean_size": 0.0, "mean_absolute_difference_in_changes_between_members_as_percent_of_their_mean_size": 0.0}, "PBEsol against r²SCAN": {"on_each_member's_sign": {"agree": 2, "disagree": 0}, "on_each_pair's_order": {"agree": 1, "disagree": 0}, "mean_difference": 0.045, "mean_absolute_difference_as_percent_of_the_mean_size": 0.0, "mean_absolute_difference_in_changes_between_members_as_percent_of_their_mean_size": 4.2}}}, {"quantity": "shift from free AcOH's O bonded to C, in eV", "methods_and_checks": ["Plane-wave PAW DFT in VASP 6.6.1, as the difference of total energies with and without a core hole, corrected on a surface for the hole's periodic images. Each functional takes the same structure, which r²SCAN+rVV10 in our DFT code relaxed, mostly from a learned potential's proposal. Each element's binding energies are tied to one measured line, so the functionals' agreement on their size shows little, and it's their changes between members that test them. The runs have a frozen core, and on our test molecules r²SCAN's 2p shifts of Al, Si, P and S were on average 6 to 7% larger than all-electron PySCF's, by up to 0.6 eV, and some metals' were off by as large a share or more. A small shift whose initial- and final-state parts nearly cancel can be off by a larger one. A member with unlike atoms of an element gives the sort that its note names. Unless the quantity names an element, that atom can be of another element from one member to the next, as the one that binds comes first. Outside metals each face has its own zero, its vacuum level, so a change of binding energy between faces includes that of their potentials, and spectra wouldn't show it as it stands. Members can differ in their site and coverage, and their own records have the known errors."], "members": [{"member": "α-cristobalite SiO₂(101) with 4.9 Si–H per nm²", "note": "1s of O in C2H5O2, bonded to C, and to Si of the surface; counted from free AcOH's O bonded to C; its sort is unchecked against measurements", "HSE06": -0.64, "PBEsol": -0.64}, {"member": "α-cristobalite SiO₂(101) with 2.4 OSiMe₃ and 2.4 OH per nm²", "note": "1s of O in C2H4O2, bonded to C, and to Si of the surface; counted from free AcOH's O bonded to C; its sort is unchecked against measurements", "HSE06": -1.35, "PBEsol": -1.32}]}, {"quantity": "C 1s binding energy from the clean face's vacuum level, in eV", "methods_and_checks": ["Plane-wave PAW DFT in VASP 6.6.1, as the difference of total energies with and without a core hole, corrected on a surface for the hole's periodic images. Each functional takes the same structure, which r²SCAN+rVV10 in our DFT code relaxed, mostly from a learned potential's proposal. Each element's binding energies are tied to one measured line, so the functionals' agreement on their size shows little, and it's their changes between members that test them. The runs have a frozen core, and on our test molecules r²SCAN's 2p shifts of Al, Si, P and S were on average 6 to 7% larger than all-electron PySCF's, by up to 0.6 eV, and some metals' were off by as large a share or more. A small shift whose initial- and final-state parts nearly cancel can be off by a larger one. A member with unlike atoms of an element gives the sort that its note names. Unless the quantity names an element, that atom can be of another element from one member to the next, as the one that binds comes first. Outside metals each face has its own zero, its vacuum level, so a change of binding energy between faces includes that of their potentials, and spectra wouldn't show it as it stands. Members can differ in their site and coverage, and their own records have the known errors."], "members": [{"member": "α-cristobalite SiO₂(101) with 4.9 Si–H per nm²", "note": "1s of C in C2H5O2, bonded to H, 2 O and C; its sort is unchecked against measurements", "r²SCAN": 293.56, "HSE06": 293.63, "PBEsol": 293.49}, {"member": "α-cristobalite SiO₂(101) with 2.4 OSiMe₃ and 2.4 OH per nm²", "note": "1s of C in C2H4O2, bonded to 2 O and C, and to C of the surface; its sort is unchecked against measurements", "r²SCAN": 293.07, "HSE06": 293.17, "PBEsol": 293.04}], "agreement": {"margin": 0.1, "all methods": {"on_each_member's_sign": {"agree": 2, "disagree": 0}, "on_each_pair's_order": {"agree": 1, "disagree": 0}}, "HSE06 against r²SCAN": {"on_each_member's_sign": {"agree": 2, "disagree": 0}, "on_each_pair's_order": {"agree": 1, "disagree": 0}, "mean_difference": 0.085, "mean_absolute_difference_as_percent_of_the_mean_size": 0.0, "mean_absolute_difference_in_changes_between_members_as_percent_of_their_mean_size": 6.1}, "PBEsol against r²SCAN": {"on_each_member's_sign": {"agree": 2, "disagree": 0}, "on_each_pair's_order": {"agree": 1, "disagree": 0}, "mean_difference": -0.05, "mean_absolute_difference_as_percent_of_the_mean_size": 0.0, "mean_absolute_difference_in_changes_between_members_as_percent_of_their_mean_size": 8.2}}}, {"quantity": "shift from free AcOH's C bonded to 2 O and C, in eV", "methods_and_checks": ["Plane-wave PAW DFT in VASP 6.6.1, as the difference of total energies with and without a core hole, corrected on a surface for the hole's periodic images. Each functional takes the same structure, which r²SCAN+rVV10 in our DFT code relaxed, mostly from a learned potential's proposal. Each element's binding energies are tied to one measured line, so the functionals' agreement on their size shows little, and it's their changes between members that test them. The runs have a frozen core, and on our test molecules r²SCAN's 2p shifts of Al, Si, P and S were on average 6 to 7% larger than all-electron PySCF's, by up to 0.6 eV, and some metals' were off by as large a share or more. A small shift whose initial- and final-state parts nearly cancel can be off by a larger one. A member with unlike atoms of an element gives the sort that its note names. Unless the quantity names an element, that atom can be of another element from one member to the next, as the one that binds comes first. Outside metals each face has its own zero, its vacuum level, so a change of binding energy between faces includes that of their potentials, and spectra wouldn't show it as it stands. Members can differ in their site and coverage, and their own records have the known errors."], "members": [{"member": "α-cristobalite SiO₂(101) with 4.9 Si–H per nm²", "note": "1s of C in C2H5O2, bonded to H, 2 O and C; counted from free AcOH's C bonded to 2 O and C; its sort is unchecked against measurements", "r²SCAN": -1.69, "HSE06": -1.84, "PBEsol": -1.68}, {"member": "α-cristobalite SiO₂(101) with 2.4 OSiMe₃ and 2.4 OH per nm²", "note": "1s of C in C2H4O2, bonded to 2 O and C, and to C of the surface; counted from free AcOH's C bonded to 2 O and C; its sort is unchecked against measurements", "r²SCAN": -2.19, "HSE06": -2.31, "PBEsol": -2.13}], "agreement": {"margin": 0.1, "all methods": {"on_each_member's_sign": {"agree": 2, "disagree": 0}, "on_each_pair's_order": {"agree": 1, "disagree": 0}}, "HSE06 against r²SCAN": {"on_each_member's_sign": {"agree": 2, "disagree": 0}, "on_each_pair's_order": {"agree": 1, "disagree": 0}, "mean_difference": -0.135, "mean_absolute_difference_as_percent_of_the_mean_size": 7.0, "mean_absolute_difference_in_changes_between_members_as_percent_of_their_mean_size": 6.0}, "PBEsol against r²SCAN": {"on_each_member's_sign": {"agree": 2, "disagree": 0}, "on_each_pair's_order": {"agree": 1, "disagree": 0}, "mean_difference": 0.035, "mean_absolute_difference_as_percent_of_the_mean_size": 1.8, "mean_absolute_difference_in_changes_between_members_as_percent_of_their_mean_size": 10.0}}}, {"quantity": "shift from free AcOH's O bonded to H and C, in eV", "methods_and_checks": ["Plane-wave PAW DFT in VASP 6.6.1, as the difference of total energies with and without a core hole, corrected on a surface for the hole's periodic images. Each functional takes the same structure, which r²SCAN+rVV10 in our DFT code relaxed, mostly from a learned potential's proposal. Each element's binding energies are tied to one measured line, so the functionals' agreement on their size shows little, and it's their changes between members that test them. The runs have a frozen core, and on our test molecules r²SCAN's 2p shifts of Al, Si, P and S were on average 6 to 7% larger than all-electron PySCF's, by up to 0.6 eV, and some metals' were off by as large a share or more. A small shift whose initial- and final-state parts nearly cancel can be off by a larger one. A member with unlike atoms of an element gives the sort that its note names. Unless the quantity names an element, that atom can be of another element from one member to the next, as the one that binds comes first. Outside metals each face has its own zero, its vacuum level, so a change of binding energy between faces includes that of their potentials, and spectra wouldn't show it as it stands. Members can differ in their site and coverage, and their own records have the known errors."], "members": [{"member": "α-cristobalite SiO₂(101) with 4.9 Si–H per nm²", "note": "1s of O in C2H5O2, bonded to H and C; counted from free AcOH's O bonded to H and C; its sort is unchecked against measurements", "r²SCAN": -1.75, "HSE06": -1.79, "PBEsol": -1.78}, {"member": "α-cristobalite SiO₂(101) with 2.4 OSiMe₃ and 2.4 OH per nm²", "note": "1s of O in C2H4O2, bonded to H and C; counted from free AcOH's O bonded to H and C; its sort is unchecked against measurements", "r²SCAN": -2.58, "HSE06": -2.61, "PBEsol": -2.6}], "agreement": {"margin": 0.1, "all methods": {"on_each_member's_sign": {"agree": 2, "disagree": 0}, "on_each_pair's_order": {"agree": 1, "disagree": 0}}, "HSE06 against r²SCAN": {"on_each_member's_sign": {"agree": 2, "disagree": 0}, "on_each_pair's_order": {"agree": 1, "disagree": 0}, "mean_difference": -0.035, "mean_absolute_difference_as_percent_of_the_mean_size": 1.6, "mean_absolute_difference_in_changes_between_members_as_percent_of_their_mean_size": 1.2}, "PBEsol against r²SCAN": {"on_each_member's_sign": {"agree": 2, "disagree": 0}, "on_each_pair's_order": {"agree": 1, "disagree": 0}, "mean_difference": -0.025, "mean_absolute_difference_as_percent_of_the_mean_size": 1.2, "mean_absolute_difference_in_changes_between_members_as_percent_of_their_mean_size": 1.2}}}, {"quantity": "shift from free AcOH's C bonded to 3 H and C, in eV", "methods_and_checks": ["Plane-wave PAW DFT in VASP 6.6.1, as the difference of total energies with and without a core hole, corrected on a surface for the hole's periodic images. Each functional takes the same structure, which r²SCAN+rVV10 in our DFT code relaxed, mostly from a learned potential's proposal. Each element's binding energies are tied to one measured line, so the functionals' agreement on their size shows little, and it's their changes between members that test them. The runs have a frozen core, and on our test molecules r²SCAN's 2p shifts of Al, Si, P and S were on average 6 to 7% larger than all-electron PySCF's, by up to 0.6 eV, and some metals' were off by as large a share or more. A small shift whose initial- and final-state parts nearly cancel can be off by a larger one. A member with unlike atoms of an element gives the sort that its note names. Unless the quantity names an element, that atom can be of another element from one member to the next, as the one that binds comes first. Outside metals each face has its own zero, its vacuum level, so a change of binding energy between faces includes that of their potentials, and spectra wouldn't show it as it stands. Members can differ in their site and coverage, and their own records have the known errors."], "members": [{"member": "α-cristobalite SiO₂(101) with 4.9 Si–H per nm²", "note": "1s of C in C2H5O2, bonded to 3 H and C; counted from free AcOH's C bonded to 3 H and C; its sort is unchecked against measurements", "r²SCAN": -1.07, "HSE06": -1.1, "PBEsol": -1.09}, {"member": "α-cristobalite SiO₂(101) with 2.4 OSiMe₃ and 2.4 OH per nm²", "note": "1s of C in C2H4O2, bonded to 3 H and C; counted from free AcOH's C bonded to 3 H and C; its sort is unchecked against measurements", "r²SCAN": -1.71, "HSE06": -1.74, "PBEsol": -1.74}], "agreement": {"margin": 0.1, "all methods": {"on_each_member's_sign": {"agree": 2, "disagree": 0}, "on_each_pair's_order": {"agree": 1, "disagree": 0}}, "HSE06 against r²SCAN": {"on_each_member's_sign": {"agree": 2, "disagree": 0}, "on_each_pair's_order": {"agree": 1, "disagree": 0}, "mean_difference": -0.03, "mean_absolute_difference_as_percent_of_the_mean_size": 2.2, "mean_absolute_difference_in_changes_between_members_as_percent_of_their_mean_size": 0.0}, "PBEsol against r²SCAN": {"on_each_member's_sign": {"agree": 2, "disagree": 0}, "on_each_pair's_order": {"agree": 1, "disagree": 0}, "mean_difference": -0.025, "mean_absolute_difference_as_percent_of_the_mean_size": 1.8, "mean_absolute_difference_in_changes_between_members_as_percent_of_their_mean_size": 1.6}}}, {"quantity": "shift from the substrate's own line, of a surface atom that the species has changed, in eV", "methods_and_checks": ["Plane-wave PAW DFT in VASP 6.6.1, as the difference of total energies with and without a core hole, corrected on a surface for the hole's periodic images. Each functional takes the same structure, which r²SCAN+rVV10 in our DFT code relaxed, mostly from a learned potential's proposal. Each element's binding energies are tied to one measured line, so the functionals' agreement on their size shows little, and it's their changes between members that test them. The runs have a frozen core, and on our test molecules r²SCAN's 2p shifts of Al, Si, P and S were on average 6 to 7% larger than all-electron PySCF's, by up to 0.6 eV, and some metals' were off by as large a share or more. A small shift whose initial- and final-state parts nearly cancel can be off by a larger one. A member with unlike atoms of an element gives the sort that its note names. Unless the quantity names an element, that atom can be of another element from one member to the next, as the one that binds comes first. Outside metals each face has its own zero, its vacuum level, so a change of binding energy between faces includes that of their potentials, and spectra wouldn't show it as it stands. Members can differ in their site and coverage, and their own records have the known errors."], "members": [{"member": "α-cristobalite SiO₂(101) with 4.9 Si–H per nm²", "note": "2p3/2 of surface Si bonded to 3 O, and to O of the species; its sort is unchecked against measurements", "r²SCAN": -0.2, "HSE06": -0.18, "PBEsol": -0.19}, {"member": "α-cristobalite SiO₂(101) with 2.4 OSiMe₃ and 2.4 OH per nm²", "note": "2p3/2 of surface Si bonded to O and 2 C, and to O of the species; its sort is unchecked against measurements", "r²SCAN": -1.32, "HSE06": -1.32, "PBEsol": -1.18}], "agreement": {"margin": 0.1, "all methods": {"on_each_member's_sign": {"agree": 2, "disagree": 0}, "on_each_pair's_order": {"agree": 1, "disagree": 0}}, "HSE06 against r²SCAN": {"on_each_member's_sign": {"agree": 2, "disagree": 0}, "on_each_pair's_order": {"agree": 1, "disagree": 0}, "mean_difference": 0.01, "mean_absolute_difference_as_percent_of_the_mean_size": 1.3, "mean_absolute_difference_in_changes_between_members_as_percent_of_their_mean_size": 1.8}, "PBEsol against r²SCAN": {"on_each_member's_sign": {"agree": 2, "disagree": 0}, "on_each_pair's_order": {"agree": 1, "disagree": 0}, "mean_difference": 0.075, "mean_absolute_difference_as_percent_of_the_mean_size": 9.9, "mean_absolute_difference_in_changes_between_members_as_percent_of_their_mean_size": 11.6}}}]}